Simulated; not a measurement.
{"formula": "Sr3MgIr8", "space_group": "R3m", "property": "Mössbauer parameters", "of": {"nucleus": "193Ir"}, "method": {"name": "r²SCAN", "program": "dft", "known_error": "These runs use's own PAW data, which differ from the ground state's."}, "notes": ["Spin–orbit coupling is left out, which can move the gradients at and beside Ir. In our tests it moved some heavy elements' by next to nothing, and Bi's in Bi₂Se₃ by over half."], "caution": "The crystal's structure or ground state is in some doubt; see the notes after the results.", "values": {"sites": {"Ir1": {"isomer_shift_mm_per_s": 1.44, "quadrupole_splitting_mm_per_s": -2.89, "Vzz_1e21_V_per_m2": -18.8, "asymmetry": 0, "Vzz_axis": "along c"}, "Ir2": {"isomer_shift_mm_per_s": 1.24, "quadrupole_splitting_mm_per_s": -1.65, "Vzz_1e21_V_per_m2": -10.7, "asymmetry": 0, "Vzz_axis": "along c"}, "Ir3": {"isomer_shift_mm_per_s": 1.08, "quadrupole_splitting_mm_per_s": -2.36, "Vzz_1e21_V_per_m2": -15.3, "asymmetry": 0.05, "Vzz_axis": "at 33° to its shortest bond (to Ir)"}, "Ir4": {"isomer_shift_mm_per_s": 1.23, "quadrupole_splitting_mm_per_s": -2.78, "Vzz_1e21_V_per_m2": -18.0, "asymmetry": 0.07, "Vzz_axis": "at 34° to its shortest bond (to Ir)"}}, "mean_isomer_shift_mm_per_s": 1.2}, "structure": {"cell": {"a": 5.414, "c": 26.066}, "sites": [["Sr", "3a", 0, 0, 0], ["Sr", "3a", 0, 0, 0.1255], ["Sr", "3a", 0, 0, 0.4998], ["Mg", "3a", 0, 0, 0.6245], ["Ir", "3a", 0, 0, 0.3116], ["Ir", "3a", 0, 0, 0.8117], ["Ir", "9b", 0.1624, 0.8376, 0.8987], ["Ir", "9b", 0.1714, 0.8286, 0.3916]], "relaxed_in": "r²SCAN", "starting_structure": "a calculated one from the Alexandria database"}, "ground_state": {"method": "r²SCAN", "program": "dft", "energy_above_hull_meV_per_atom": 89, "magnetic_order": "none"}, "notes_on_the_results": {"notes": ["The parameters are for atoms at rest. Velocities are for the γ ray of 73 keV. The splitting has the sign of eQVzz, for the ground level's tabulated quadrupole moment Q of +751 mb (Stone, IAEA, INDC(NDS)-0833, 2021). A site's number counts its element's sites in the structure's order.", "By Löwdin's projections in the DFT code, Ir1's d orbitals hold 7.95 electrons, and dxy + dx²−y² − (dxz + dyz)/2 − dz² is +0.32, with z along the axis of Vzz; Ir3's d orbitals hold 8.01 electrons, and dxy + dx²−y² − (dxz + dyz)/2 − dz² is +0.40, with z along the axis of Vzz; Ir4's d orbitals hold 8.00 electrons, and dxy + dx²−y² − (dxz + dyz)/2 − dz² is +0.38, with z along the axis of Vzz. These counts move charge from anions to cations, so they compare only between sites with like neighbours, and to about 0.03 electron. A positive imbalance makes Vzz more positive, but uneven p orbitals, which aren't counted, often outweigh it.", "The isomer shift is against Ir metal, from the density at the nucleus by a straight line that is fitted to the measured shifts of 7 sites. So few sites make the known error itself unsure, and five of them are complex ions, which we calculated in salts of our own choice.", "The remaining notes are on the crystal's structure and ground state.", "Spin–orbit coupling takes the ground state's density of states at the Fermi level from 0.74 to 0.97 per eV per atom. So large a change may come from a sharp peak, and is then unreliable."]}, "run_times": {"this_property": ["r²SCAN single point with electric field gradients (12 atoms, 864 k-points): 2.2 min on 4 vCPUs (Intel Xeon).", "r²SCAN single point with electric field gradients on a coarser k-mesh as a check (12 atoms, 500 k-points): 64 s on 4 vCPUs (Intel Xeon).", "r²SCAN single point (12 atoms, 500 k-points): 74 s on 4 vCPUs (Intel Xeon).", "Together these used 18 vCPU-minutes."]}}